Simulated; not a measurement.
{"formula": "Ca3Al2Si3O12", "space_group": "Ia-3d", "property": "point defect", "of": {"defect": "Si on Al's site"}, "method": {"name": "HSE06 supercell at one k-point, with the atoms held where r²SCAN left them after a search in PBEsol, and corrected for its size", "program": "VASP 6.6.1, with our DFT code for the band gap and the permittivities, and pydefect 0.10.1 for the correction"}, "notes": ["Charges from +1 to −1 were calculated, in a supercell of 80 atoms whose images lie 10.3 Å apart. There, at one mean-value k-point, away from Γ, VASP relaxed ten defect structures with PBEsol, and then, with r²SCAN, the best at each charge that the defect held. A relaxation stops, often at its first step in the second functional, once it is predicted to gain under 4 meV more in the first or 8 meV in the second, and that gain is counted. One that runs out of steps may have up to 50 meV left. The size correction (after Kumagai and Oba) uses a static permittivity of 8.6.", "Only the nearest neighbours are listed, so longer bonds may be left out.", "The remaining notes are on the crystal's structure and ground state.", "The gap in r²SCAN is typically 20 to 30% too narrow, by our tests."], "caution": "Some of these results are doubtful; see the notes after them.", "values": {"host_band_gap_eV": 7.07, "stable_charges": null, "transition_levels": [{"charges": "+1/-1", "above_valence_band_eV": null, "below_conduction_band_eV": null}]}, "structure": {"cell": {"a": 11.846}, "sites": [["Ca", "24c", 0.125, 0, 0.25], ["Al", "16a", 0, 0, 0], ["Si", "24d", 0.375, 0, 0.25], ["O", "96h", 0.0383, 0.0451, 0.6512]], "relaxed_in": "r²SCAN", "starting_structure": "a measured one from the Crystallography Open Database"}, "ground_state": {"method": "r²SCAN", "program": "our DFT code", "energy_above_hull_meV_per_atom": 0, "magnetic_order": "none"}, "notes_on_the_results": {"notes": ["VASP then ran HSE06 on three of the defect's structures and on the perfect cell, with the atoms held. Those are the states that were stable in r²SCAN or might become so, and the hybrid hasn't tested any other charge. The valence-band top is the perfect cell's highest level, moved by r²SCAN's step from its k-point to the true top, and the gap of 7.1 eV is HSE06's by our DFT code.", "As the Fermi level rises through the gap, the defect's charge seems to go from +1 to −1. (+1/−1) isn't settled: at a charge of 0, the study in r²SCAN, with self-interaction taken out, traps its electron, and the hybrid binds it less than that study does, and by under 0.6 eV if at all, on a structure from that study. Whatever that state's energy, the charges +1 and −1 cross 6.56 eV above the valence-band top and 0.50 eV below the conduction-band bottom, so the donor level is at least that deep. The charge of −1 may not be stable at all, since the state at a charge of 0 may lie lower.", "Counting from the valence-band top, the study from r²SCAN's energies, in the same gap, has (+1/0) at 6.50 eV; (0/−1) unsettled at 6.80 eV. That study's energy at a charge of 0 isn't plain r²SCAN's, whose self-interaction tends to spread a carrier. The trapped electron's energy is taken from its orbital, as calculated in the same structure without that carrier. Not all of that study's levels are settled.", "At a charge of +1, it has 6 O at 1.82 Å, where Al had 6 O at 1.92 Å. At a charge of −1, it has 3 O at 1.88 to 1.96 Å, where Al had 6 O at 1.92 Å (of which 3 O are now 2.39 to 2.48 Å away).", "With self-interaction taken out, the study in r²SCAN traps an electron 0.57 eV from the conduction-band bottom, at a charge of 0. Methods can differ by half an eV or more on such a carrier, even on one structure.", "These further numbers aren't settled. A state at a charge of 0 isn't counted, since a carrier is bound less than in r²SCAN with its self-interaction taken out. If it is counted, then by HSE06's own states, at +1, 0 and −1, (+1/0) lies 0.04 eV inside the conduction band.", "HSE06 often makes so wide a gap too narrow, by a few tenths of an eV or, in the widest, by over 2 eV, so levels may lie further from one edge or both than is given, and one just inside the true gap may be missed."], "on_the_method": {"known_error": "This sort of defect wasn't checked systematically, but donors' levels deeper than 0.1 eV were 0.3 eV from measured ones on average, and anion vacancies' 0.5 eV."}}, "run_times": {"this_property": ["Our DFT code, r²SCAN single point (80 atoms, 3×3×3 k-mesh): 8 s on 16 vCPUs (AMD EPYC).", "Our DFT code, HSE06 single point (80 atoms, 2×2×2 k-mesh): 2.9 min on 16 vCPUs (AMD EPYC).", "Our DFT code, r²SCAN single point with band energies (80 atoms, 3×3×3 k-mesh, bands at 4 k-points): 12 s on 16 vCPUs (AMD EPYC).", "Our DFT code, r²SCAN DFPT Γ-point phonons, permittivity and Born charges with their ground state (80 atoms, 3×3×3 k-mesh, further k-points of its own for the field's response): 9.0 min on 16 vCPUs (Intel Xeon).", "pydefect, finite-size charge corrections, 17 runs: 2 to 4 s each on 4 vCPUs, summing to 36 s.", "Its runs, timed or not, include those on the perfect crystal, and the semilocal search for the defect's structures."]}}